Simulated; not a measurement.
{"formula": "LaNi12B6", "space_group": "Cmc2_1", "property": "relaxed structure and ground state", "method": {"name": "B3LYP", "program": "dft", "in_general": "The crystal is relaxed with density functional theory in a plane-wave PAW code, using B3LYP, a hybrid functional that was fitted to molecules, with a fifth of exact exchange, with spin. DFT starts from a learned potential's guess (PET-MAD or PET-OMat) where that lies near the starting structure, and from the starting structure too where the guess goes far. A few collinear magnetic orders are tried wherever a moment survives, and the relaxation keeps the starting symmetry unless such an order lowers it. All this is at 0 K, for perfectly ordered crystals, without zero-point energy, spin–orbit coupling, a Hubbard U or long-range dispersion forces. Here r²SCAN relaxes each crystal first and searches its magnetic orders. B3LYP then relaxes it again on a coarser k-mesh, and its energy is corrected to the usual mesh by the change that r²SCAN shows between the two. In HSE06, where we tested it, that leaves an error of about 2 meV per atom in an insulator, and up to 20 in a metal. Where both functionals give a crystal no moments and a gap of over 0.15 eV, and r²SCAN shows that the coarser mesh displaces its structure, that is corrected in the same way.", "caveats": ["Elemental Ni's magnetic order and energy are in doubt, since its d orbitals have several states. In our tests in HSE06, a ferromagnet of lower symmetry lay 0.05 eV per atom below the cubic one that was compared."]}, "notes": ["B3LYP began from r²SCAN's result, and ran on a coarser k-mesh. Its energy is corrected to the usual mesh by the change that r²SCAN shows between the two, which in a metal leaves it uncertain by 5 to 20 meV per atom.", "Elemental Ni's magnetic order and energy are in doubt, since its d orbitals have several states. In our tests in HSE06, a ferromagnet of lower symmetry lay 0.05 eV per atom below the cubic one that was compared."], "values": {"volume_Å3_per_atom": 10.54, "density_g_per_cm3": 7.53, "formation_energy_eV_per_atom": -0.329, "band_gap_eV": 0.0, "magnetic_order": "none"}, "structure": {"cell": {"a": 9.637, "b": 7.459, "c": 11.143}, "sites": [["La", "4a", 0, 0.1669, -0.0003], ["Ni", "4a", 0, 0.2246, 0.3988], ["Ni", "4a", 0, 0.4271, 0.5863], ["Ni", "8b", 0.1339, 0.0166, 0.237], ["Ni", "8b", 0.1329, 0.3276, 0.7651], ["Ni", "8b", 0.1324, 0.3444, 0.2262], ["Ni", "8b", 0.1818, 0.1908, 0.5613], ["Ni", "8b", 0.1891, 0.4689, 0.4336], ["B", "4a", 0, 0.1635, 0.6744], ["B", "4a", 0, 0.4831, 0.3334], ["B", "8b", 0.2028, 0.1885, 0.376], ["B", "8b", 0.2091, 0.4718, 0.6124]], "relaxed_in": "B3LYP", "starting_structure": "a measured one from the Crystallography Open Database", "before_relaxation": {"space_group": "Cmc2_1", "cell": {"a": 9.598, "b": 7.414, "c": 11.075}, "sites": [["La", "4a", 0, 0.1672, 0], ["Ni", "4a", 0, 0.2219, 0.3993], ["Ni", "4a", 0, 0.4324, 0.5837], ["Ni", "8b", 0.1322, 0.0126, 0.2455], ["Ni", "8b", 0.1316, 0.3267, 0.7647], ["Ni", "8b", 0.133, 0.3425, 0.225], ["Ni", "8b", 0.182, 0.1872, 0.5621], ["Ni", "8b", 0.1919, 0.4661, 0.4317], ["B", "4a", 0, 0.167, 0.667], ["B", "4a", 0, 0.486, 0.34], ["B", "8b", 0.205, 0.197, 0.376], ["B", "8b", 0.216, 0.457, 0.614]]}}, "measured": ["Measured at an unlisted temperature: a = 9.598 Å, b = 7.414 Å and c = 11.075 Å (Izvestiya Akademii Nauk SSSR, Neorganicheskie Materialy 26, 2220, 1990; COD 1511616). The relaxed volume is 1.6% larger. In the measured cell, the relaxed fractional coordinates put every atom within 0.13 Å of its measured place."], "notes_on_the_results": {"notes": ["Relaxed LaNi₁₂B₆: space group Cmc2_1, 38 atoms in the primitive cell, 10.54 Å³ per atom, 7.53 g/cm³", "Neighbours: La has 18 Ni at 3.12 to 3.48 Å and 6 B at 3.14 to 3.36 Å [5 more B at 3.57 to 3.63 Å]. Ni1 has 3 B (2 at 1.99 and 1 at 2.06 Å), 9 Ni at 2.48 to 2.71 Å and 1 La at 3.13 Å. Ni2 has 3 B (2 at 2.06 and 1 at 2.20 Å), 9 Ni at 2.48 to 2.64 Å and 1 La at 3.18 Å [2 more B at 2.83 to 2.85 Å]. Ni3 has 3 B (1 at 1.99, 1 at 2.06 and 1 at 2.12 Å), 8 Ni at 2.45 to 2.80 Å and 2 La at 3.15 and 3.48 Å [1 more Ni at 3.43 Å]. Ni4 has 4 B at 2.01 to 2.14 Å, 8 Ni at 2.47 to 2.64 Å and 1 La at 3.15 Å. Ni5 has 3 B (1 at 2.01, 1 at 2.03 and 1 at 2.14 Å), 9 Ni at 2.45 to 2.64 Å and 1 La at 3.12 Å. Ni6 and Ni7 have 4 B at 2.00 to 2.19 Å, 7 Ni at 2.47 to 2.80 Å and 2 La at 3.25 to 3.35 Å. B1, B2, B3 and B4 have 7 Ni at 1.99 to 2.20 Å and 1 La at 3.14 to 3.36 Å.", "Formation energy: −0.329 eV per atom, from double hcp La (space group P6_3/mmc), ferromagnetic fcc Ni (space group Fm-3m) and α-rhombohedral B (space group R-3m).", "Magnetism: no moments. No lower state with moments came from a search in r²SCAN, or from a start with high spins in B3LYP.", "r²SCAN had relaxed the crystal to 10.16 Å³ per atom.", "Band gap (B3LYP): none, so it is a metal."]}, "run_times": {"this_calculation": ["The learned potential PET-OMat, first guess at the structure, which DFT may not use (38 atoms): 15 s on 4 vCPUs (AMD EPYC).", "r²SCAN single point, 17 runs: from 23 s (38 atoms, 32 k-points, spin-polarised) to 2.2 min (76 atoms, 48 k-points, spin-polarised, light settings) on 16 vCPUs, summing to 18 min.", "r²SCAN single point (38 atoms, 32 k-points): 44 s on 4 vCPUs (Intel Xeon).", "r²SCAN relaxation (38 atoms, 108 k-points, 6 steps): 73 s on 16 vCPUs (Intel Xeon).", "B3LYP single point, 3 runs (38 atoms, 32 k-points): from 5.3 min to 35 min (spin-polarised) on 32 vCPUs (AMD EPYC), summing to 53 min.", "B3LYP relaxation (38 atoms, 32 k-points, 8 steps): 24 min on 32 vCPUs (AMD EPYC).", "Together these used 46 vCPU-hours."]}}